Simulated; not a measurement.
{"formula": "Cs2CuP", "space_group": "Cmcm", "property": "effective masses", "method": {"name": "r²SCAN+rVV10 without spin–orbit coupling or phonons, as the bare bands' conductivity masses, averaged over each edge's carriers at 300 K", "program": "The DFT code and BoltzTraP2 26.3.1", "known_error": "In our tests against HSE06 with spin–orbit coupling, r²SCAN's mean masses were 8% off for the electrons of 12 semiconductors and 13% off for the holes of nine, which were mostly too light."}, "notes": ["A carrier's mass is the harmonic mean over directions.", "The distance to the next band is the least at one k-point, among the states within 0.1 eV of the edge.", "Coordinates of k are in the reciprocal axes of the conventional cell."], "caution": "The crystal's structure or ground state is in some doubt; see the notes after the results.", "structure": {"cell": {"a": 10.992, "b": 7.419, "c": 6.248}, "sites": [["Cs", "8g", 0.1676, 0.3463, 0.25], ["Cu", "4a", 0, 0, 0], ["P", "4c", 0, 0.7873, 0.25]], "relaxed_in": "r²SCAN+rVV10", "starting_structure": "a calculated one, made by putting other elements into a structure from the Materials Project or the Crystallography Open Database and relaxing it with the learned potential PET-OMat"}, "values": {"electron_mass_mₑ": 0.4, "electron_masses_by_direction_mₑ": {"along b": 0.29, "along a": 0.49, "along c": 0.51}, "electron_density_of_states_mass_mₑ": 0.69, "effective_density_of_conduction_states_at_300_K_per_cm3": 1.4e+19, "conduction_bottom_at": "zone-boundary point k = (0.5, 0.5, 0)", "distance_to_the_next_conduction_band_eV": 0.76, "hole_mass_mₑ": 1.4, "hole_masses_by_direction_mₑ": {"along a": 0.95, "along c": 1.1, "along b": 7.2}, "hole_density_of_states_mass_mₑ": 1.7, "effective_density_of_valence_states_at_300_K_per_cm3": 5.3e+19, "valence_top_at": "Γ", "distance_to_the_next_valence_band_eV": 0.7}, "ground_state": {"method": "r²SCAN+rVV10", "program": "dft", "energy_above_hull_meV_per_atom": 0, "magnetic_order": "none"}, "notes_on_the_results": {"notes": ["The remaining notes are on the crystal's structure and ground state.", "At its size, the gap in r²SCAN+rVV10 is typically 20 to 40% too narrow, by our tests, and can be under half the real one."]}, "run_times": {"this_property": ["r²SCAN+rVV10 single point with band energies (8 atoms, 36 k-points, bands at 45 k-points): 10 s on 4 vCPUs (Intel Xeon).", "r²SCAN+rVV10 single point with band energies, 5 runs (8 atoms, 36 k-points): from 4 s (bands at 226 k-points) to 24 s (bands at 320 k-points) on 16 vCPUs, summing to 65 s.", "BoltzTraP2, band interpolation and Boltzmann transport (8 atoms, 3 bands, 707 irreducible k-points): 16 s on 4 vCPUs (Intel Xeon).", "Together these used 19 vCPU-minutes."]}}